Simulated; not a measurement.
{"fragment": "Al(CH3)3", "formula": "AlC3H9", "covered_by": "O*, 7 in the cell, or 6.2 a nm²", "face": "Mo(110)", "about": "Part of a network of reactions for the thermal atomic layer deposition of Mo on itself. The slab was cut from the crystal at rev-vdW-DF2's lattice (a = 3.149 Å), and is 6.7 Å thick, with its lowest 50% of atoms held. In rev-vdW-DF2's tests of this slab with Cl, CO and an adatom, a finer k-mesh than the energies' moved an energy of adsorption by up to 0.03 eV (1.5%), a wider cell (where the site was the same) by 0.02 eV (0.8%), and more held layers by 0.02 eV (0.9%), where the percentages are of those energies' mean size. ", "method": "Plane-wave PAW DFT in our DFT code. rev-vdW-DF2 made the structures and vibrations, from starts that learned potentials proposed, and r²SCAN+rVV10, optB88-vdW and RPBE are single points on those structures. optB88-vdW is close kin to rev-vdW-DF2, so their agreement shows little. RPBE has no dispersion, so it binds large fragments too weakly, to the slab and to each other. A star marks what is adsorbed. Energies are electronic, with no zero-point energy unless they say so. PET-MAD ran with D3 dispersion. The slab is Mo64, with its lowest 32 atoms held, in a cell of 1.12 nm² by 25 Å, with a dipole correction. Its k-mesh is 2×2 shifted for structures and 3×3 for energies, which are extrapolated from a Gaussian smearing of 0.2 eV. Each energy had a search for lower electronic states. rev-vdW-DF2's also tested for a magnet, and the other methods have spin only where it found one. In a bond or a structure the slab's atoms are marked (s) and the layer's (l), and z is from the slab's highest atom under the layer alone. Atoms count as bonded within 1.22 times the sum of their covalent radii plus 0.1 Å, and hollows of different stacking aren't told apart. Wavenumbers are with the slab held still, so by the reduced mass the stretch of a bond to one of its atoms is too low, by up to about half where that atom is much the lighter. The layer is held still too, so the stretch of a heavy atom's bond to one of its light atoms can be several times too low. The layer's copies are spectators, and whatever the equation names is added to them. Every structure has that same count, which stay whole on the slab but are arranged anew, and its energy is taken against the layer alone, as its own search arranged it, which needn't be the lowest way. What is added can squeeze the spectators into the rest of a small cell, which can cost more than on a wide face at this coverage. Only a metal atom that is added, bare or in a complex, may bond to spectators, and not if one of its ligands is their like. Any other bond to one counts as another species, and so as another step. Whether such a layer would form, or last at a process's temperature, isn't tested here.", "the_layer_alone_in_rev-vdW-DF2": {"copies_by_their_bonds": {"O to 3 Mo": 7}}, "known_errors": ["Against 9 binding energies of H, O and small molecules on Ru, Rh and Ir, derived from measurements, the mean absolute error was 0.33 eV (29% of the mean size) in rev-vdW-DF2, 0.49 (43%) in r²SCAN+rVV10, 0.33 (29%) in optB88-vdW and 0.29 (25%) in RPBE. In rev-vdW-DF2, all of them were too strong. RPBE's error is mostly that of NH₃ and two alkanes, which it binds too weakly or not at all. In rev-vdW-DF2, 7 differences between them of over 0.2 eV (0.61 on average) were 25% off, and 100% had the right sign. So rev-vdW-DF2 missed our pass mark (0.2 eV and 25%, with differences under 50% off and 85% right in sign). Trends between faces are barely tested. No measured case had a halogen, a precursor or a large ligand, or was on Mo or a compound.", "In all 26 whole reactions that were checked against tabulated enthalpies (of metal halides, carbonyls and RuO₄), all four methods put the way from the gaseous precursor to the film too far uphill, by a mean 1.6 to 1.9 eV a molecule (47% to 57% of the mean size). Their spread doesn't show this error, and how it's shared among the steps is unknown.", "That check is of clean faces. Among spectators only two values were checked, water's binding among O on Ru and CO's barrier to burning among O on Rh (with 0.44 of a layer, against the measured 0.5), and the mean absolute error was 0.18 eV (20% of the mean size) in rev-vdW-DF2, 0.33 (37%) in r²SCAN+rVV10, 0.18 (21%) in optB88-vdW and 0.27 (30%) in RPBE. These are too few for a pass.", "A lower arrangement may exist. A fragment that is no step's reactant has seldom had such a start.", "Of 161 random states and tops on covered faces, a search twice as long from another seed found one lower by over 0.1 eV for 29 (18%), by 1.12 eV at most, and only a higher one for 25. It found one for 1 of the 2 that had none.", "In 14 random cases with no spin in the narrower cells, VASP's r²SCAN+rVV10 gave the saddles' heights over their two ends within 0.008 eV of this program's on average (1.0% of their mean size), and 0.04 eV at worst."], "search": "The learned potential PET-MAD relaxed 56 starts, and then 64 changes to the lowest. The starts brought the free molecule down onto the layer or into a hole in it, or took its poses from the clean face, so a lower form may lie behind a barrier. Another learned potential relaxed the lowest again. DFT relaxed 5 of the proposed structures.", "reaction": "Al(CH3)3(g) → Al(CH3)3*", "its_energy_eV": {"covered": {"rev-vdW-DF2": -1.37, "r²SCAN+rVV10": -1.62, "optB88-vdW": -1.28, "RPBE": 0.09, "range": "1.71 eV, 157% of their mean size (0.34 eV without RPBE)", "signs": "differ, but only by RPBE's"}, "clean": {"rev-vdW-DF2": -1.86, "r²SCAN+rVV10": -2.17, "optB88-vdW": -1.77, "RPBE": -0.57}}, "rise_from_the_clean_face_eV": {"rev-vdW-DF2": 0.49, "r²SCAN+rVV10": 0.55, "optB88-vdW": 0.49, "RPBE": 0.66, "range": "0.17 eV, 31% of their mean size (0.06 eV without RPBE)", "signs": "agree"}, "entrance": "PET-MAD pressed the molecule through the layer onto the slab and lifted it off in several ways, and DFT relaxed only the highest point of the lowest one or two, with the height of its centre held and springs that keep its bonds from stretching far, which can raise it. A point whose layer then moved by over 0.8 Å is passed over, so the easiest way in may be lower. It lay 3.6 Å from the slab, and at -0.41 eV against the free molecule in rev-vdW-DF2. So no clear barrier over the gas was seen, but the potential may hide one further in.", "in_rev-vdW-DF2": {"bonded": "Al to 3 Mo; C to 1 Mo; C to 2 Mo", "bonded_on_the_clean_face": "Al to 3 Mo; C to 1 Mo (×3)", "bonds_to_the_slab_Å": {"Al1–Mo(s)": [2.74, 2.77, 2.8], "C2–Mo(s)": [2.59], "C6–Mo(s)": [2.4, 2.55]}, "own_bonds_Å": {"Al1–C2": 2.03, "Al1–C6": 2.26, "Al1–H7": 2.0, "Al1–C10": 1.96}, "bader_charge_e": -0.01, "bader_charges_e": {"Al1": 1.92, "C2": -0.74, "C6": -0.61, "C10": -0.7}, "work_function_eV": {"the_layer_alone": 5.21, "with_it": 4.73}, "wavenumbers_cm-1": "78 96 130 135 147 156 203 225 237 266 280 296 358 485 510 594 623 648 654 679 711 1169 1182 1266 1338 1353 1361 1392 1398 1406 2726 2745 2774 2929 2935 2975 3004 3008 3019", "to_the_nearest_spectators_Å": ["H8–O(l) 2.72", "H4–O(l) 2.87", "H9–O(l) 2.95"], "structure_Å": "Al1 0.00 0.00 2.24; C2 0.44 1.96 2.50; H3 1.34 1.87 3.14; H4 0.67 2.83 1.85; H5 -0.41 2.31 3.11; C6 -2.26 0.03 2.13; H7 -1.78 0.25 3.12; H8 -2.91 -0.83 2.37; H9 -2.94 0.92 2.07; C10 0.48 -1.07 3.81; H11 0.22 -0.56 4.76; H12 -0.03 -2.04 3.78; H13 1.57 -1.26 3.82; Mo(s) -1.50 -0.97 0.08; Mo(s) 1.19 -1.04 -0.04; Mo(s) 0.48 1.46 -0.03; Mo(s) -2.33 1.45 0.01; O(l) -4.52 -2.63 1.12; O(l) 3.43 3.16 1.11; O(l) -4.71 3.08 1.11"}, "doubts": ["Some of these results are doubtful; see the notes after them."], "notes_on_the_results": {"doubts": ["In rev-vdW-DF2 2 of 5 starts of Al(CH3)3* didn't stay as they were. The lowest of those became Al(CH3)2* + CH3*, 0.99 eV below the given state, which may be short-lived.", "In rev-vdW-DF2 3 of 5 starts of Al(CH3)3* on the clean face didn't stay as they were. The lowest of those became Al(CH3)* + 2 CH3*, 1.31 eV below the given state, which may be short-lived."]}, "run_times": ["a search for a fragment's layers with the learned potential PET-MAD (89 atoms): 1,288 s on 16 vCPUs (AMD EPYC).", "anneals by molecular dynamics, and relaxations with a learned potential, and not DFT (71 atoms): 128 s on one shared H100.", "relaxations with a learned potential, and not DFT, 2 runs (71 to 84 atoms): 1 to 3 s each on one shared H100.", "rev-vdW-DF2 relaxation of a slab in our DFT code, 9 runs (71 to 84 atoms): 40 to 757 s each on 16 vCPUs (AMD EPYC, Intel Xeon).", "rev-vdW-DF2 single point on a slab in our DFT code, with a search for lower electronic states, 5 runs (71 to 84 atoms): 19 to 905 s each on 16 vCPUs (AMD EPYC, Intel Xeon).", "a search for a fragment's poses with the learned potential PET-MAD (77 atoms): 574 s on 16 vCPUs (AMD EPYC).", "a search for a fragment's poses among spectators with the learned potential PET-MAD (84 atoms): 550 s on 16 vCPUs (AMD EPYC).", "r²SCAN+rVV10 single point on a slab in our DFT code, with a search for lower electronic states, 3 runs (71 to 84 atoms): 200 to 303 s each on 16 vCPUs (AMD EPYC, Intel Xeon).", "optB88-vdW single point on a slab in our DFT code, with a search for lower electronic states, 3 runs (71 to 84 atoms): 46 to 214 s each on 16 vCPUs (AMD EPYC, Intel Xeon).", "RPBE single point on a slab in our DFT code, with a search for lower electronic states, 3 runs (71 to 84 atoms): 42 to 103 s each on 16 vCPUs (AMD EPYC, Intel Xeon).", "rev-vdW-DF2 force constants of an adsorbate by finite differences in our DFT code, 3 runs (84 atoms): 644 to 866 s each on 16 vCPUs (Intel Xeon).", "rev-vdW-DF2 relaxation with a molecule's height held in our DFT code, with the learned potential PET-MAD choosing the steps (84 atoms): 178 s on 16 vCPUs (Intel Xeon)."]}